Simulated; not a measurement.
{"formula": "BiOI", "space_group": "P4/nmm", "property": "the optical frequencies, with the atoms that move in each", "method": {"name": "lattice dynamics at Γ, starting from the crystal as relaxed in PBE", "program": "our DFT code", "run_in": "PBE", "as_run": ["Our DFT code calculated the vibrations at Γ by perturbation theory in PBE, for the relaxed crystal."], "in_general": "The harmonic frequencies at the zone centre of the primitive cell are calculated in the ground state's own method and magnetic order, for a metal or an insulator. They leave out the longitudinal shift, anharmonicity and the rest of the zone, so they can't show that a crystal is stable. Against 15 or more crystals' measurements, r²SCAN's and HSE06's highest frequency was typically 2 or 3% off, more if soft. Our DFT code gives the force constants, or VASP the forces on displaced atoms, from which our own scripts take them. The scripts impose the crystal's symmetry and the acoustic sum rule, and find the modes."}, "notes": ["Our DFT code calculated the vibrations at Γ by perturbation theory in PBE, for the relaxed crystal."], "values": {"lowest_optical_vibration_at_Γ_in_cm⁻¹": 39, "highest_vibration_at_Γ_without_the_longitudinal_shift_in_cm⁻¹": 436}, "structure": {"origin_choice": 2, "cell": {"a": 4.031, "c": 10.391}, "sites": [["Bi", "2c", 0.25, 0.25, 0.119], ["O", "2a", 0.75, 0.25, 0], ["I", "2c", 0.25, 0.25, 0.7004]], "relaxed_in": "PBE", "starting_structure": "a measured one from the Crystallography Open Database"}, "notes_on_the_results": {"notes": ["Optical vibrations at Γ in cm⁻¹, each with the element that has the largest share of its kinetic energy: 39 (×2, 62% I), 43 (×2, 83% I), 60 (×2, 83% Bi), 76 (94% I), 95 (64% I), 147 (94% Bi), 233 (×2, 95% O), 340 (100% O), 382 (×2, 100% O), 436 (94% O). In a polar crystal these are the transverse frequencies.", "Each element's frequency in cm⁻¹, if one of its atoms moved in every primitive cell, all in step, with the other atoms held, as a root mean square over sites and directions: Bi 87, O 339 and I 60. The root mean square of all the frequencies at Γ, with the three acoustic ones as zero, is 205 cm⁻¹."]}, "run_times": {"this_calculation": ["Our DFT code, PBE DFPT Γ-point phonons with their ground state (6 atoms, 100 k-points): 73 s on 4 vCPUs (Intel Xeon)."]}}